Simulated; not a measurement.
{"formula": "Sr6Mg23", "space_group": "Fm-3m", "property": "plasma frequency and Fermi velocity", "method": {"name": "r²SCAN", "program": "The DFT code and BoltzTraP2 26.3.1", "known_error": "In our tests on 28 metals, its plasma frequencies missed the measured ones by 13% in the median and were mostly too high, most of all in the magnets Fe and FeSn, at 1.7 and 2.6 times the measured."}, "notes": ["BoltzTraP2 interpolated the bands from 3276 irreducible k-points. The sums over the Fermi surface are at 300 K, without spin–orbit coupling. The plasma frequency is Drude's, unscreened. All electrons are taken to have one mean free path λ, which isn't calculated. Correlations that make electrons heavier are left out.", "These are the figures of the magnetic order that is given, and can change much with that order."], "caution": "The crystal's structure or ground state is in some doubt; see the notes after the results.", "values": {"plasma_frequency_eV": 2.43, "rms_fermi_velocity_1e5_m_per_s": 3.36, "resistivity_times_mean_free_path_1e-16_ohm_m2": 31.2, "spin_polarisation_of_current_percent": -4}, "structure": {"cell": {"a": 14.894}, "sites": [["Sr", "24e", 0.2925, 0, 0], ["Mg", "4a", 0, 0, 0], ["Mg", "24d", 0, 0.25, 0.25], ["Mg", "32f", 0.1223, 0.1223, 0.1223], ["Mg", "32f", 0.3248, 0.3248, 0.3248]], "relaxed_in": "r²SCAN", "starting_structure": "a measured one from the Crystallography Open Database"}, "ground_state": {"method": "r²SCAN", "program": "dft", "energy_above_hull_meV_per_atom": null, "magnetic_order": "ferrimagnetic", "kind_of_order_is_decided_in_this_method": false}, "notes_on_the_results": {"notes": ["The mean plasma frequency is 1.69 eV for the majority spin and 1.75 eV for the minority spin, which add in squares. In these sums the two spins have 0.30 and 0.27 states per eV and atom, with root-mean-square velocities of 3.23 and 3.49 × 10⁵ m/s. With one relaxation time, the current's spin polarisation is 4%, in favour of the minority spin.", "The remaining notes are on the crystal's structure and ground state.", "The crystal's relaxation moved far from the starting structure.", "The magnetic order is undecided, since the lowest states are too close to rank with confidence. The spin density's absolute value adds up to 1.08 μB per formula unit, and the moments within atomic spheres, without their signs, to 0.21. Before it's relaxed, this state lies 3.0 meV per atom below the one without spin. DFT often gives a metal weak moments that the real one lacks, so this one's may not be real.", "The lowest antiferromagnetic state lies level with this one, with the full k-points and before either is relaxed.", "The energy above the hull has no value, since the competing phases weren't searched for spins that no one atom holds, which could lower them too."]}, "run_times": {"this_property": ["r²SCAN single point with band energies, 3 runs (29 atoms, 128 k-points, spin-polarised): from 2.1 min (bands at 35 k-points) to 3.4 min (bands at 20 k-points) on 4 vCPUs (Intel Xeon), summing to 7.8 min.", "r²SCAN single point with band energies, 18 runs (29 atoms, 128 k-points, spin-polarised): from 90 s (bands at 73 k-points) to 8.2 min (bands at 546 k-points) on 16 vCPUs (Intel Xeon), summing to 92 min.", "BoltzTraP2, band interpolation and Boltzmann transport, 7 runs (29 atoms, 22 bands): from 6 s (10 irreducible k-points) to 41 s (1,240 irreducible k-points) on 4 vCPUs, summing to 94 s.", "BoltzTraP2, band interpolation and Boltzmann transport (29 atoms, 22 bands, 3,276 irreducible k-points): 3.2 min on 32 vCPUs (AMD EPYC).", "Together these used 27 vCPU-hours."]}}